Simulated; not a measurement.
{"formula": "CoPt", "space_group": "I4_1/amd", "property": "Bader charges", "method": {"name": "r²SCAN, with Bader's analysis of the density", "program": "our DFT code", "known_error": "In our tests on over 100 crystals, our DFT code's and VASP's mean charges of an element differed by 0.01 e in the median, and by about 0.3 e at most, in perchlorates, where our DFT code's match a calculation with all the electrons."}, "notes": ["A Bader charge is not an oxidation state: in a salt it's usually smaller, and in an alloy it also counts how the atoms share the space.", "Our own script averages the atoms' charges, and gives any maximum of the density on a bond between two like atoms of a non-metal or metalloid to those atoms.", "Electrons between the atoms, as in an electride, count as an atom's unless the density has a maximum there.", "The values leave out spin–orbit coupling.", "The remaining notes are on the crystal's structure and ground state.", "r²SCAN puts the magnetic metals Cr, Fe and Co too low in energy beside many of their compounds, so one that has been made can seem unstable, most of all where that element is among its competing phases.", "r²SCAN can give a metal moments that are too large, or that the real one lacks, and can choose the wrong order."], "caution": "The crystal's structure or ground state is in some doubt; see the notes after the results.", "structure": {"origin_choice": 2, "cell": {"a": 3.788, "c": 7.453}, "sites": [["Co", "4a", 0, 0.75, 0.125], ["Pt", "4b", 0, 0.25, 0.375]], "relaxed_in": "r²SCAN", "starting_structure": "a calculated one from the Alexandria database"}, "values": {"mean_charges_e": {"Co": 0.54, "Pt": -0.54}, "mean_basin_volumes_Å3": {"Co": 10.1, "Pt": 16.6}}, "ground_state": {"method": "r²SCAN", "program": "our DFT code", "energy_above_hull_meV_per_atom": 43, "magnetic_order": "ferromagnetic"}, "notes_on_the_results": {"notes": ["The remaining notes are on the crystal's structure and ground state.", "Another structure of this formula, a measured one (COD 1525472) in space group P4/mmm, lies 40 meV per atom below the crystal."]}, "run_times": {"this_property": ["Our DFT code, r²SCAN single point with Bader charges (4 atoms, 3,888 k-points, spin-polarised): 74 s on 4 vCPUs (AMD EPYC)."]}}